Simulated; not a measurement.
{"material": "amorphous Hf₅₄Si₂₅Al₂₁ oxynitride with 30% N", "family": "amorphous high-κ oxides", "design": {"base": "Hf", "second": "Al", "second_percent": 21, "third": "Si", "third_percent": 25, "fourth": null, "fourth_percent": 0, "nitrogen": 30}, "nominal_atomic_percent": {"Al": 7.93, "Hf": 20.39, "N": 18.67, "O": 43.56, "Si": 9.44}, "method": "One cell of this glass, which learned potentials quenched from the melt and DFT then relaxed. One cell's values scatter about the glass's. Springs kept the hot anions from pairing. So fast a quench leaves more disorder than a real glass has, and the composition may really crystallise or unmix. VASP then calculated the cells in r²SCAN+rVV10 at one k-point, without spin. A learned potential proposes how the ions follow a strain or a field, and directions in which it slides are pinned. That can leave one cell's modulus a fifth too high. The moduli are Voigt's averages, an upper bound. Neighbours are counted within 1.32 times the cation's usual distance to its three nearest anions, and their means are over the cations. The mean bond length averages each kind of bond's median. The formation energy is from the elements' crystals and molecules, with no correction. The electrons' responses are plain r²SCAN's. The spectrum is of independent electrons on a finer mesh, with the empty bands raised by HSE06's shift. Tauc's line is fitted where α is 30,000 to 200,000 per cm, and no gap is given where it ends well below the cells' lowest transitions. The index is at 633 nm, from ε∞ in a finite field, with that spectrum's dispersion.", "check_against_measurements": {"summary": "Against measurements on dense films and bulk glasses of oxides and oxynitrides, this method's mean error, and its root-mean-square error in a change, were: density 1% low and 5% (45 cases); Young's modulus 18% low and 21% (29 cases); index 1% high and 3% (34 cases); dielectric constant κ 3% low and 37% (76 cases); Tauc gap 13% low and 23% (31 cases, and 1 with no value). Over amorphous materials of all sorts, they were 1% high and 2% for 50 bond lengths, and 1% high and 13% for 53 coordination numbers. No formation energy or thermal conductivity was compared.", "properties": {"density": {"bar": "met", "least_change_taken_as_resolved": "12%"}, "Young's modulus": {"bar": "missed, with an error in a change of 21% (23% among films), against a bar of 11% and 64% for predicting no change", "least_change_taken_as_resolved": "26%"}, "refractive index": {"bar": "missed, with an error in a change of 4.1% among films, against a bar of 3.5% and 19% for predicting no change", "least_change_taken_as_resolved": "7%"}, "dielectric constant κ": {"bar": "missed, with an error in a change of 37% (45% among films), against a bar of 15% and 90% for predicting no change", "least_change_taken_as_resolved": "57%"}, "Tauc gap": {"bar": "missed, with an error in a change of 23%, against a bar of 9% and 39% for predicting no change", "least_change_taken_as_resolved": "26%"}, "mean bond length": {"bar": "missed, with an error in a change of 2.7% among films, against a bar of 2% and 22% for predicting no change", "least_change_taken_as_resolved": "4%"}, "mean coordination number": {"bar": "missed, with an error in a change of 13% (15% among films), against a bar of 10% and 69% for predicting no change", "least_change_taken_as_resolved": "17%"}}}, "atoms_in_the_cell": {"Al": 7, "Hf": 21, "N": 19, "O": 44, "Si": 10}, "density_g_per_cm3": 7.27, "youngs_modulus_gpa": 172.545, "mean_coordination": 5.395, "mean_bond_length_angstrom": 2.007, "formation_energy_ev_per_atom": -2.793, "bulk_modulus_gpa": 146.376, "shear_modulus_gpa": 66.183, "failures": [], "structure_from_the_learned_potential": {"cubic_cell_side_angstrom": 10.599, "positions_angstrom": {"Al": [[5.248, 4.451, 3.714], [8.761, 0.667, 10.588], [7.568, 3.831, 1.584], [10.491, 4.907, 4.921], [2.904, 8.328, 2.281], [3.424, 7.003, 10.451], [1.98, 3.034, 5.866]], "Hf": [[2.887, 8.393, 5.287], [5.874, 10.123, 2.074], [7.753, 3.121, 8.883], [5.192, 0.371, 5.046], [6.187, 6.823, 1.736], [4.678, 7.858, 8.077], [4.389, 2.601, 1.648], [9.194, 0.978, 3.023], [7.478, 5.333, 6.688], [10.532, 5.616, 9.22], [0.411, 1.232, 8.482], [0.212, 2.508, 0.936], [1.899, 0.954, 3.354], [0.165, 9.133, 0.364], [3.068, 0.213, 10.424], [8.054, 10.016, 7.997], [7.512, 8.987, 4.925], [2.188, 5.32, 2.728], [0.41, 8.407, 7.764], [2.443, 5.739, 7.224], [5.17, 4.857, 9.501]], "N": [[6.013, 3.786, 7.939], [1.516, 4.43, 8.792], [9.854, 10.116, 9.252], [1.861, 1.671, 7.103], [3.645, 3.997, 2.953], [5.429, 6.212, 3.506], [4.178, 0.651, 8.642], [6.262, 6.563, 8.244], [7.28, 1.046, 9.257], [3.97, 3.421, 10.353], [9.239, 9.369, 3.717], [1.628, 1.903, 10.003], [5.114, 0.525, 0.447], [9.726, 7.731, 1.578], [7.946, 10.205, 1.36], [8.552, 5.331, 8.621], [4.171, 6.908, 6.095], [10.39, 0.428, 1.219], [3.655, 6.139, 8.834]], "O": [[6.165, 3.439, 2.539], [0.342, 2.319, 2.932], [0.409, 6.411, 7.336], [9.398, 1.181, 7.091], [10.594, 5.444, 3.11], [2.384, 7.931, 7.312], [9.263, 9.283, 6.264], [6.917, 0.05, 3.858], [1.666, 4.918, 5.187], [4.756, 0.905, 3.137], [8.583, 8.015, 8.365], [3.502, 3.932, 6.654], [0.236, 0.444, 4.579], [8.557, 2.038, 4.598], [2.628, 9.639, 3.567], [9.554, 2.303, 9.774], [2.414, 6.796, 1.266], [6.165, 9.414, 8.813], [0.577, 7.567, 9.613], [8.035, 5.486, 2.172], [5.864, 4.368, 5.417], [7.204, 8.249, 2.829], [9.01, 5.562, 5.474], [6.761, 10.175, 6.344], [1.773, 10.14, 8.428], [8.658, 2.461, 1.612], [2.62, 7.142, 3.668], [6.905, 3.978, 10.546], [5.201, 1.976, 6.062], [0.026, 3.223, 5.689], [3.77, 8.598, 9.781], [7.409, 7.117, 0.068], [0.856, 8.619, 5.542], [5.188, 8.763, 4.598], [2.746, 1.378, 1.583], [2.057, 9.356, 0.972], [4.715, 8.463, 1.842], [1.672, 4.017, 0.952], [4.841, 6.088, 0.54], [9.997, 5.135, 0.563], [6.885, 7.149, 5.592], [8.277, 3.369, 6.861], [2.731, 2.046, 4.627], [3.587, 10.167, 6.233]], "Si": [[10.304, 9.583, 4.981], [5.679, 0.328, 9.407], [8.615, 8.853, 2.206], [5.361, 7.087, 4.91], [2.311, 3.508, 10.031], [9.59, 6.017, 1.862], [7.695, 6.819, 9.105], [9.234, 2.387, 5.993], [5.079, 3.48, 6.587], [2.951, 0.473, 7.507]]}}, "structure_relaxed_by_dft": {"cubic_cell_side_angstrom": 10.582, "positions_angstrom": {"Al": [[5.25, 4.432, 3.723], [8.764, 0.633, 10.547], [7.543, 3.829, 1.581], [10.472, 4.895, 4.889], [2.901, 8.314, 2.291], [3.405, 6.998, 10.444], [1.984, 3.024, 5.837]], "Hf": [[2.884, 8.394, 5.286], [5.874, 10.099, 2.067], [7.756, 3.12, 8.867], [5.195, 0.376, 5.026], [6.167, 6.821, 1.731], [4.667, 7.86, 8.065], [4.391, 2.595, 1.66], [9.132, 0.976, 3.018], [7.464, 5.334, 6.666], [10.51, 5.611, 9.199], [0.421, 1.244, 8.468], [0.177, 2.553, 0.95], [1.855, 0.949, 3.321], [0.181, 9.113, 0.375], [3.07, 0.205, 10.412], [8.039, 9.988, 7.967], [7.499, 8.97, 4.903], [2.187, 5.305, 2.765], [0.405, 8.405, 7.764], [2.44, 5.742, 7.216], [5.154, 4.845, 9.491]], "N": [[5.997, 3.754, 7.945], [1.503, 4.409, 8.788], [9.861, 10.087, 9.219], [1.868, 1.668, 7.081], [3.644, 3.985, 2.968], [5.439, 6.191, 3.501], [4.187, 0.657, 8.622], [6.245, 6.549, 8.229], [7.281, 1.029, 9.237], [3.966, 3.407, 10.345], [9.235, 9.305, 3.699], [1.615, 1.895, 10.011], [5.118, 0.522, 0.438], [9.703, 7.698, 1.565], [7.94, 10.178, 1.344], [8.523, 5.311, 8.615], [4.174, 6.907, 6.095], [10.375, 0.436, 1.235], [3.636, 6.134, 8.828]], "O": [[6.159, 3.424, 2.548], [0.317, 2.336, 2.933], [0.412, 6.405, 7.33], [9.384, 1.189, 7.075], [10.568, 5.427, 3.095], [2.381, 7.916, 7.302], [9.239, 9.284, 6.243], [6.947, 0.066, 3.84], [1.672, 4.903, 5.117], [4.784, 0.912, 3.119], [8.579, 7.988, 8.336], [3.489, 3.941, 6.631], [0.201, 0.444, 4.548], [8.527, 2.06, 4.59], [2.617, 9.628, 3.568], [9.531, 2.282, 9.759], [2.401, 6.794, 1.283], [6.155, 9.388, 8.786], [0.581, 7.558, 9.611], [8.015, 5.474, 2.164], [5.862, 4.365, 5.429], [7.174, 8.254, 2.813], [9.003, 5.565, 5.458], [6.745, 10.166, 6.327], [1.784, 10.136, 8.414], [8.635, 2.475, 1.623], [2.626, 7.135, 3.678], [6.889, 3.972, 10.526], [5.165, 1.969, 6.056], [0.033, 3.228, 5.688], [3.753, 8.597, 9.777], [7.399, 7.12, 0.074], [0.86, 8.629, 5.56], [5.194, 8.757, 4.574], [2.768, 1.361, 1.585], [2.053, 9.35, 0.995], [4.7, 8.448, 1.843], [1.679, 4.018, 0.982], [4.824, 6.089, 0.537], [9.98, 5.09, 0.556], [6.878, 7.144, 5.585], [8.269, 3.384, 6.855], [2.714, 2.015, 4.602], [3.598, 10.153, 6.219]], "Si": [[10.281, 9.559, 4.963], [5.68, 0.326, 9.385], [8.598, 8.823, 2.189], [5.356, 7.069, 4.901], [2.306, 3.495, 10.033], [9.57, 5.993, 1.849], [7.674, 6.805, 9.09], [9.217, 2.398, 5.982], [5.067, 3.471, 6.591], [2.967, 0.482, 7.486]]}}, "run_times": ["melt and quench on the learned potential PET-MAD-S 1.6, 6 runs (98 to 103 atoms): 5,179 to 8,609 s each on 4 vCPUs (AMD EPYC).", "r²SCAN+rVV10 relaxation in VASP, 6 runs (98 to 103 atoms): 268 to 885 s each on 16 vCPUs (AMD EPYC, Intel Xeon).", "r²SCAN response to a field in VASP, 4 runs (98 to 103 atoms): 698 to 1,899 s each on 16 vCPUs (AMD EPYC, Intel Xeon).", "r²SCAN+rVV10 force constants in VASP, 4 runs (98 to 103 atoms): 442 to 910 s each on 16 vCPUs (Intel Xeon).", "r²SCAN+rVV10 elastic constants in VASP, 6 runs (98 to 103 atoms): 672 to 1,447 s each on 16 vCPUs (AMD EPYC, Intel Xeon).", "HSE06 levels in VASP, 4 runs (98 to 103 atoms): 127 to 196 s each on 16 vCPUs (AMD EPYC, Intel Xeon).", "r²SCAN optical spectrum in VASP, 4 runs (98 to 103 atoms): 442 to 568 s each on 16 vCPUs (AMD EPYC, Intel Xeon)."]}